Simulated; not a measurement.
{"formula": "Mg2Ni6BC", "space_group": "Fm-3m", "property": "magnetic moments under pressure", "method": {"name": "r²SCAN, from cells of slightly less and more volume with the shape and atoms relaxed, at 0 K", "program": "dft", "known_error": "In our tests of r²SCAN on three strongly magnetic metals, the net moment's fall with pressure was within 12% of the measured one in two of them, but three times too small in YFe₂, and in 29 crystals whose d ln m/d ln V was 1 or more, another meta-GGA found no magnetic order in half, and typically differed by a factor of two in the rest."}, "caution": "The crystal's structure or ground state is in some doubt; see the notes after the results.", "structure": {"cell": {"a": 7.614}, "sites": [["Mg", "8c", 0.25, 0.25, 0.25], ["Ni", "24e", 0.2537, 0, 0], ["B", "4a", 0, 0, 0], ["C", "4b", 0.5, 0.5, 0.5]], "relaxed_in": "r²SCAN", "starting_structure": "a calculated one from the Alexandria database"}, "values": {"log_moment_slope_with_log_volume": 2.54, "hydrostatic_bulk_modulus_GPa": 174}, "ground_state": {"method": "r²SCAN", "program": "dft", "energy_above_hull_meV_per_atom": 70, "magnetic_order": "ferromagnetic", "kind_of_order_is_decided_in_this_method": false}, "notes_on_the_results": {"notes": ["With 2% less and more volume (steps of 0.02 in ln V), and the shape and atoms relaxed, in the same magnetic order, the pressure changes by +3.63 and −3.33 GPa, which is a bulk modulus of 174 GPa.", "The integral of the spin density's size, which is 0.13 μB per atom, changes by −5.15% when squeezed and by +5.03% when stretched, so d ln m/d ln V is 2.54. The net moment changes by −0.060 and +0.058 μB per formula unit.", "The remaining notes are on the crystal's structure and ground state.", "The magnetic order is undecided, since the lowest states are too close to rank with confidence. DFT often gives a metal weak moments that the real one lacks, so this one's may not be real."]}, "run_times": {"this_property": ["r²SCAN relaxation in a fixed cell, 3 runs (10 atoms, 9×9×9 k-mesh, spin-polarised): from 14 s to 18 s (both of those: 3 steps) on 16 vCPUs (Intel Xeon), summing to 48 s."]}}